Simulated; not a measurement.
{"formula": "FeZrTe", "space_group": "F-43m", "property": "electronic permittivity and Born charges", "method": {"name": "HSE06 perturbation theory, with the ions held, on the structure from r²SCAN", "program": "dft", "known_error": "In our tests of HSE06 on 19 crystals without moments, the electronic permittivity was typically 2% from the measured one, and at worst 35% too low."}, "notes": ["The indices and the reflectance, at normal incidence, hold well below the gap and above the vibrations, and the polarisability is by Clausius and Mossotti's relation.", "The structure's stability wasn't tested in HSE06.", "The values leave out spin–orbit coupling.", "The remaining notes are on the crystal's structure and ground state.", "The gap in r²SCAN is typically 20 to 30% too narrow, by our tests.", "r²SCAN puts the magnetic metals Cr, Fe and Co too low in energy beside many of their compounds, so this crystal's energy above the hull may be too high."], "caution": "Some of these results are doubtful; see the notes after them.", "values": {"electronic_permittivity": 16.8, "refractive_index": 4.1, "principal_refractive_indices": [4.101, 4.101, 4.101], "birefringence": 0.0, "reflectance_below_the_gap": 0.37, "electronic_polarisability_Å3_per_formula_unit": 11.1, "electronic_permittivity_tensor": [[16.8, 0, 0], [0, 16.8, 0], [0, 0, 16.8]], "born_charges_e": [{"site": "Fe", "mean": -6.29}, {"site": "Zr", "mean": 3.41}, {"site": "Te", "mean": 2.88}]}, "structure": {"cell": {"a": 6.056}, "sites": [["Fe", "4a", 0, 0, 0], ["Zr", "4c", 0.25, 0.25, 0.25], ["Te", "4d", 0.75, 0.75, 0.75]], "relaxed_in": "r²SCAN", "starting_structure": "a calculated one from the Alexandria database"}, "ground_state": {"method": "r²SCAN", "program": "dft", "energy_above_hull_meV_per_atom": 250, "magnetic_order": "none"}, "notes_on_the_results": {"notes": ["Where the gap without exact exchange is narrow or closed, as it is here, HSE06's electronic permittivity can be far off."]}, "run_times": {"this_property": ["HSE06 single point (3 atoms, 4×4×4 k-mesh): 10 s on 16 vCPUs (Intel Xeon).", "HSE06 DFPT permittivity and Born charges with their ground state (3 atoms, 4×4×4 k-mesh, further k-points of its own for the field's response): 14 s on 16 vCPUs (Intel Xeon).", "Together these used 6.4 vCPU-minutes."]}}